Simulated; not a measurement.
{"title": "On fluorinated β-Ga₂O₃(010), with 11.6 F per nm², one Ga atom takes 2 C₂H₅ in exchange for the surface's halide", "sort": "ligand exchange", "process": "A model of a step in thermal atomic layer etching. Materials and reagents are varied systematically, so this pair needn't be a known or workable etch.", "surface": "fluorinated β-Ga₂O₃(010), with 11.6 F per nm². The reacting atom is one of the top Ga atoms, chosen for its bonds to F. It starts with 3 F and 2 O as neighbours, of which no F is terminal.", "notation": "Each energy is that of its equation's right side less the left, so it's negative where energy is released. What isn't in square brackets is a gas.", "series": [{"series": "On fluorides and fluorinated surfaces, a metal atom takes 2 C₂H₅ in exchange for the surface's halide", "what_changes": "the surface", "here": "fluorinated β-Ga₂O₃(010), with 11.6 F per nm²"}, {"series": "On fluorinated β-Ga₂O₃(010), with 11.6 F per nm², one Ga atom takes 2 of an anionic ligand in exchange for the surface's halide", "what_changes": "the ligand", "here": "C₂H₅"}, {"series": "On fluorinated β-Ga₂O₃(010), with 11.6 F per nm², one Ga atom takes one C₂H₅ after another", "what_changes": "their number", "here": 2}], "method": {"slab": "The slab was cut from the bulk crystal, with 6 planes, of which the lowest 2 are held. Some of the top layer's O were each exchanged for two F, at places that were sought with the learned potential PET-MAD and ranked in r²SCAN+rVV10. Its back has the same ending, which is held too. For this record DFT relaxed all but the 48 held atoms of the slab's 136 (Ga₄₈O₅₆F₃₂), in a periodic cell of 11.59 by 12.21 Å at 104° (1.37 nm²) that is 30 Å high.", "dft": "Plane-wave PAW DFT in our DFT code, with a cutoff of 570 eV (around which the plane waves fade out), the Γ point alone, Gaussian smearing of 0.02 eV and a dipole correction. Each gas is one molecule in a box, at the same cutoff. Structures were converged on r²SCAN+rVV10's own forces, to 0.03 eV/Å unless a doubt says otherwise, by our optimiser, in which a learned potential only chooses the next point. Each energy is then a single point with a search for lower electronic states, magnetic ones included. The values in HSE06-D3(BJ), rev-vdW-DF2, RPBE and ωB97M-V are such single points on r²SCAN+rVV10's structures, and not those methods' own minima or saddles. RPBE has no dispersion term, so can put a state that dispersion binds, as it does a large adsorbed molecule, far too high.", "search": "Each changed surface was searched with the potential PET-MAD-S 1.6, learned from r²SCAN without spin, with D3(BJ) added, in 144 to 624 relaxations from random starts, short hot dynamics, ligands placed anew and hops of anions. Only forms in which every ligand is whole and bonded to the reacting atom, and no other metal atom has moved by over 1.6 Å, were counted. Those counts include a deeper search, from new starts and with more moves of anions, for the surface with 2 C₂H₅ on its Ga atom and 2 F fewer and the surface without its Ga atom and 3 F. The vacancy was also searched without the limit on moves. Molecules' shapes and spins were searched with the learned potential OrbMol-v2. DFT relaxed the lowest one or few of each, and its own lowest is given. A lower form may exist."}, "known_errors": ["This sort missed our check against the temperatures at which chlorosilanes and TiCl₄ begin to etch fluoride powders, which tests only an order. Over 17 cases, the energy of an atom's whole removal from one flat face in r²SCAN+rVV10 put 28 of 38 like pairs (74%) in the measured order, where the mark was 75% and chance gives 50%. Those cases rest on seven slabs, and no other ligand or sort of surface was tested.", "A search with twice the effort and another seed led DFT to a form of one of the changed surfaces over 0.1 eV lower in 11 of 46 repeated cases (by up to 1.33 eV). Those repeats were made without any deeper search. On halides, slabs with 1.5 to 2.1 times the atoms changed 12 cases' energies by 0.076 eV on average (2.1% of their mean size), and by at most 0.22. VASP, on the same structures and where it found the same total moments, changed 26 cases' energies by 0.035 eV on average (1.3% of their mean size), and by at most 0.18. A finer k-mesh changed 24 cases' energies by 0.007 eV on average (0.2% of their mean size), and by at most 0.08.", "With two or more ligands on the atom, one search alone can miss a far lower form. ", "Molecules and crystals passed our check of the changes between like cases, against measured or tabulated enthalpies, which include the vibrations that these energies lack. r²SCAN+rVV10's mean errors, with their shares of the enthalpies' mean size, were 0.17 eV (5%) for 19 sublimations of halides, 0.10 eV (9%) for 13 gaseous dimers and adducts, 0.31 eV (33%) for 9 gas reactions that each exchange two to four F for Cl (half of it from InF₃ alone) and 0.33 eV (35%) for 4 reactions that form gaseous acetylacetonates. In the first two groups its values mostly lie above the enthalpies. On r²SCAN+rVV10's structures the four shares were 4, 8, 50 and 52% in HSE06-D3(BJ); 11, 10, 39 and 46% in rev-vdW-DF2; 43, 42, 41 and 53% in RPBE; 4, 5, 35 and 24% in ωB97M-V.", "Energies are electronic ones, extrapolated to no smearing, with no zero-point, thermal or entropy terms and no spin–orbit coupling. They hold for this slab and coverage, and the slab's size wasn't varied for this case.", "These are differences between minima. No barrier was calculated, nor any decomposition of the ligands, and each gas is the one written molecule, though some would condense or form larger ones."], "values": [{"quantity": "energy to take up the last ligand from its acid", "definition": "[the surface with 1 C₂H₅ on its Ga atom and 1 F fewer] + C₂H₆ → [the surface with 2 C₂H₅ on its Ga atom and 2 F fewer] + HF", "eV": {"r²SCAN+rVV10": 2.21, "HSE06-D3(BJ)": 1.9, "rev-vdW-DF2": 1.87, "RPBE": 1.64, "ωB97M-V": 2.11}, "agreement": "The 4 methods with dispersion agree on the sign, and span 0.34 eV, or 15% of r²SCAN+rVV10's value. RPBE, without dispersion, has the same sign as r²SCAN+rVV10."}, {"quantity": "energy for the atom to leave with its ligands", "definition": "[the surface with 2 C₂H₅ on its Ga atom and 2 F fewer] → [the surface without its Ga atom and 3 F] + GaF(C₂H₅)₂", "eV": {"r²SCAN+rVV10": 3.47, "HSE06-D3(BJ)": 3.32, "rev-vdW-DF2": 2.96, "RPBE": 1.57, "ωB97M-V": 3.42}, "agreement": "The 4 methods with dispersion agree on the sign, and span 0.51 eV, or 15% of r²SCAN+rVV10's value. RPBE, without dispersion, has the same sign as r²SCAN+rVV10."}, {"quantity": "energy for the atom to leave as its plain halide", "definition": "[the starting surface] → [the surface without its Ga atom and 3 F] + GaF₃", "eV": {"r²SCAN+rVV10": 4.97, "HSE06-D3(BJ)": 4.35, "rev-vdW-DF2": 3.98, "RPBE": 2.21, "ωB97M-V": 4.9}, "agreement": "The 4 methods with dispersion agree on the sign, and span 0.99 eV, or 20% of r²SCAN+rVV10's value. RPBE, without dispersion, has the same sign as r²SCAN+rVV10."}, {"quantity": "energy of the whole removal from this site", "definition": "[the starting surface] + 2 C₂H₆ → [the surface without its Ga atom and 3 F] + GaF(C₂H₅)₂ + 2 HF", "eV": {"r²SCAN+rVV10": 6.72, "HSE06-D3(BJ)": 5.9, "rev-vdW-DF2": 5.57, "RPBE": 3.9, "ωB97M-V": 6.53}, "agreement": "The 4 methods with dispersion agree on the sign, and span 1.15 eV, or 17% of r²SCAN+rVV10's value. RPBE, without dispersion, has the same sign as r²SCAN+rVV10."}, {"quantity": "energy of the vacancy's healing", "definition": "[the surface without its Ga atom and 3 F] → [the surface without its Ga atom and 3 F, with its other metal atoms free to change sites]", "eV": {"r²SCAN+rVV10": -1.22, "HSE06-D3(BJ)": -1.05, "rev-vdW-DF2": -0.94, "RPBE": -0.64, "ωB97M-V": -1.12}, "agreement": "The 4 methods with dispersion agree on the sign, and span 0.28 eV, or 23% of r²SCAN+rVV10's value. RPBE, without dispersion, has the same sign as r²SCAN+rVV10."}, {"quantity": "dimerisation energy of the product", "definition": "2 GaF(C₂H₅)₂ → (GaF(C₂H₅)₂)₂", "eV": {"r²SCAN+rVV10": -1.83, "HSE06-D3(BJ)": -1.63, "rev-vdW-DF2": -1.52, "RPBE": -0.96, "ωB97M-V": -1.75}, "agreement": "The 4 methods with dispersion agree on the sign, and span 0.31 eV, or 17% of r²SCAN+rVV10's value. RPBE, without dispersion, has the same sign as r²SCAN+rVV10."}, {"quantity": "energy to take up the last ligand from another reagent", "definition": "[the surface with 1 C₂H₅ on its Ga atom and 1 F fewer] + Zn(C₂H₅)₂ → [the surface with 2 C₂H₅ on its Ga atom and 2 F fewer] + ZnF(C₂H₅)", "eV": {"r²SCAN+rVV10": 0.89, "HSE06-D3(BJ)": 0.69, "rev-vdW-DF2": 0.6, "RPBE": 0.36, "ωB97M-V": 0.85}, "agreement": "The 4 methods with dispersion agree on the sign, and span 0.29 eV, or 33% of r²SCAN+rVV10's value. RPBE, without dispersion, has the same sign as r²SCAN+rVV10."}, {"quantity": "energy of the whole removal from this site by that reagent", "definition": "[the starting surface] + 2 Zn(C₂H₅)₂ → [the surface without its Ga atom and 3 F] + GaF(C₂H₅)₂ + 2 ZnF(C₂H₅)", "eV": {"r²SCAN+rVV10": 4.09, "HSE06-D3(BJ)": 3.47, "rev-vdW-DF2": 3.03, "RPBE": 1.34, "ωB97M-V": 4.01}, "agreement": "The 4 methods with dispersion agree on the sign, and span 1.06 eV, or 26% of r²SCAN+rVV10's value. RPBE, without dispersion, has the same sign as r²SCAN+rVV10."}], "notes": ["With 1 C₂H₅, 2 of the surface's own F have gone to new sites, and that state's energy includes this, on which the methods can differ much.", "In the search for the surface with 2 C₂H₅ on its Ga atom and 2 F fewer, the learned potential met a form 1.36 eV below its own lowest, in which a ligand was no longer bonded to the reacting atom, and which DFT didn't calculate. That form was passed over, so the state may be metastable.", "With 2 C₂H₅, the Ga atom has moved 4.4 Å from its site, and is already partly removed.", "The energies of leaving and removal are to the vacancy at the atom's own site. Adding the energy of healing gives them once its neighbours have moved."], "states": {"about": "All of these are r²SCAN+rVV10's, unless a key names another method. An atom's number is its place in the cell, and a bonded neighbour is any atom within about 1.3 times the sum of the covalent radii. A slab's gap and edges are those of the whole thin slab at its k-points, surface states and underside included, so they aren't the material's own. Where a molecule has no bound empty level, its LUMO is a state of its box. The dipole is the whole cell's, and is positive where its positive end is on top. Numbers differ from state to state. Positions are those of the reacting atom, its ligands and their bonded neighbours, or of the atoms around a vacancy, with the vacuum along +z.", "each": [{"state": "the starting surface", "formula": "Ga₄₈O₅₆F₃₂", "bonded_neighbours_Å": {"Ga125": "O102 1.85, O116 1.87, F109 1.93, F131 1.94, F129 1.98"}, "bonds_that_tie_it_to_the_surface_Å": {"Ga125": [1.85, 1.87, 1.93, 1.94, 1.98]}, "bader_charges_e": {"Ga125": 2.11}, "gap_eV": {"r²SCAN+rVV10": 3.34, "HSE06-D3(BJ)": 4.58}, "band_edges_from_the_vacuum_eV": {"r²SCAN+rVV10": {"highest_filled": -8.92, "lowest_empty": -5.59}, "HSE06-D3(BJ)": {"highest_filled": -9.83, "lowest_empty": -5.24}}, "dipole_e_Å": 0.0, "positions_Å": "O102 4.33 -0.01 13.62; F109 5.69 2.14 14.81; O116 2.88 2.11 14.84; Ga125 4.26 0.91 15.23; F129 5.79 0.00 16.08; F131 2.89 0.00 16.27"}, {"state": "the surface with 1 C₂H₅ on its Ga atom and 1 F fewer", "formula": "Ga₄₈C₂H₅O₅₆F₃₁", "other_starts_relaxed_by_dft_lie_higher_by_eV": [0.08, 0.08, 0.11], "bonded_neighbours_Å": {"Ga124": "O115 1.87, O102 1.93, C136 1.94, F109 1.95"}, "bonds_that_tie_it_to_the_surface_Å": {"Ga124": [1.87, 1.93, 1.95]}, "ligands'_bonds_to_metal_atoms_Å": ["C₂H₅: C136–Ga124 1.94"], "rise_from_its_starting_place_Å": 0.13, "bader_charges_e": {"Ga124": 1.65, "C136": -0.34, "sum over the ligands": -0.17}, "gap_eV": {"r²SCAN+rVV10": 2.39, "HSE06-D3(BJ)": 3.27}, "dipole_e_Å": -0.3}, {"state": "the surface with 2 C₂H₅ on its Ga atom and 2 F fewer", "formula": "Ga₄₈C₄H₁₀O₅₆F₃₀", "other_starts_relaxed_by_dft_lie_higher_by_eV": [0.39, 0.42, 0.42, 0.55], "bonded_neighbours_Å": {"Ga125": "C135 1.93, C142 1.95, F109 2.04, F131 2.14"}, "bonds_that_tie_it_to_the_surface_Å": {"Ga125": [2.04, 2.14]}, "ligands'_bonds_to_metal_atoms_Å": ["C₂H₅: C135–Ga125 1.93", "C₂H₅: C142–Ga125 1.95"], "rise_from_its_starting_place_Å": 2.23, "bader_charges_e": {"Ga125": 1.47, "C135": -0.35, "C142": -0.36, "sum over the ligands": -0.59}, "gap_eV": {"r²SCAN+rVV10": 2.12, "HSE06-D3(BJ)": 3.0}, "band_edges_from_the_vacuum_eV": {"r²SCAN+rVV10": {"highest_filled": -7.29, "lowest_empty": -5.17}, "HSE06-D3(BJ)": {"highest_filled": -7.86, "lowest_empty": -4.86}}, "dipole_e_Å": 0.25, "positions_Å": "F109 2.31 -0.30 16.63; Ga125 1.98 -2.13 17.46; F131 2.70 -3.96 16.60; C135 3.33 -2.04 18.83; C136 4.73 -1.88 18.22; H137 3.27 -2.95 19.43; H138 3.09 -1.20 19.48; H139 4.99 -2.72 17.58; H140 5.49 -1.81 19.00; H141 4.81 -0.96 17.63; C142 0.22 -2.50 16.71; C143 -0.40 -3.79 17.25; H144 0.38 -2.56 15.61; H145 -0.43 -1.64 16.88; H146 0.23 -4.67 17.10; H147 -1.38 -4.00 16.81; H148 -0.59 -3.70 18.32"}, {"state": "C₂H₆", "formula": "C₂H₆", "bonded_neighbours_Å": {"H1": "C2 1.09"}, "bader_charges_e": {"H1": -0.02, "C2": 0.06}}, {"state": "HF", "formula": "HF", "bonded_neighbours_Å": {"H1": "F2 0.92"}, "bader_charges_e": {"H1": 0.72, "F2": -0.72}}, {"state": "the surface without its Ga atom and 3 F", "formula": "Ga₄₇O₅₆F₂₉", "other_starts_relaxed_by_dft_lie_higher_by_eV": [0.31], "bonded_neighbours_Å": {"Ga125": "F129 1.74, O103 1.90, O102 1.94, O115 1.96, O113 2.07", "O115": "Ga117 1.78, Ga99 1.89, Ga125 1.96", "O102": "Ga81 1.84, Ga98 1.87, Ga125 1.94", "Ga117": "F131 1.72, F110 1.94, O115 1.78, O90 1.88", "F129": "Ga125 1.74", "F127": "Ga124 1.72", "Ga97": "O112 1.91, O101 1.92, O85 1.93, O105 2.07, O73 2.13, F110 1.94", "Ga124": "F127 1.72, F109 1.87, O114 1.83, O101 1.87"}, "gap_eV": {"r²SCAN+rVV10": 3.19, "HSE06-D3(BJ)": 4.46}, "dipole_e_Å": -0.48, "positions_Å": "Ga97 4.27 13.74 13.60; O102 1.35 11.76 13.66; O115 -0.17 13.72 14.86; Ga117 1.11 14.94 15.05; Ga124 4.48 10.82 15.21; Ga125 -0.06 11.77 14.98; F127 4.19 11.77 16.62; F129 -0.16 11.69 16.72"}, {"state": "GaF(C₂H₅)₂", "formula": "GaC₄H₁₀F", "bonded_neighbours_Å": {"Ga1": "F2 1.77, C10 1.95, C3 1.95"}, "bader_charges_e": {"Ga1": 1.46, "F2": -0.76, "C3": -0.36, "C10": -0.36}, "homo_lumo_gap_eV": {"r²SCAN+rVV10": 5.2, "HSE06-D3(BJ)": 5.95}, "positions_Å": "Ga1 8.04 7.94 8.65; F2 8.19 6.19 8.41; C3 8.11 8.40 10.55; C4 7.95 9.88 10.89; H5 7.34 7.79 11.04; H6 9.06 8.00 10.92; H7 6.99 10.27 10.55; H8 8.73 10.49 10.43; H9 8.01 10.05 11.97; C10 7.85 8.87 6.95; C11 7.80 10.40 7.02; H12 6.94 8.47 6.49; H13 8.67 8.53 6.32; H14 8.71 10.81 7.46; H15 6.96 10.75 7.63; H16 7.68 10.84 6.03"}, {"state": "GaF₃", "formula": "GaF₃", "bonded_neighbours_Å": {"Ga1": "F4 1.72, F2 1.72, F3 1.72"}, "bader_charges_e": {"Ga1": 2.07, "F4": -0.69}}, {"state": "the surface without its Ga atom and 3 F, with its other metal atoms free to change sites", "formula": "Ga₄₇O₅₆F₂₉", "other_starts_relaxed_by_dft_lie_higher_by_eV": [0.27, 0.5], "bonded_neighbours_Å": {"Ga124": "O112 1.88, O114 1.89, O102 1.91, O103 1.95, F127 1.94", "O114": "Ga116 1.81, Ga124 1.89, Ga99 1.94", "O102": "Ga81 1.82, Ga98 1.89, Ga124 1.91", "Ga116": "F130 1.72, F126 1.92, O114 1.81, O90 1.85", "F127": "Ga125 1.87, Ga124 1.94", "Ga97": "O85 1.89, O111 1.89, O101 1.93, O105 2.02, O73 2.20, F126 1.94", "Ga98": "O86 1.87, O112 1.88, O102 1.89, O107 1.96, O74 1.98", "Ga125": "F128 1.86, F127 1.87, F110 1.90, F109 1.90, O103 2.02, O104 2.03"}, "gap_eV": {"r²SCAN+rVV10": 3.37, "HSE06-D3(BJ)": 4.61}, "dipole_e_Å": -0.31}, {"state": "(GaF(C₂H₅)₂)₂", "formula": "Ga₂C₈H₂₀F₂", "bonded_neighbours_Å": {"Ga1": "C10 1.95, C3 1.95, F18 1.96, F2 1.96", "Ga17": "C26 1.95, C19 1.95, F2 1.96, F18 1.96"}, "bader_charges_e": {"Ga1": 1.52, "Ga17": 1.51, "F18": -0.78, "C26": -0.35}}, {"state": "Zn(C₂H₅)₂", "formula": "ZnC₄H₁₀", "bonded_neighbours_Å": {"Zn1": "C2 1.93, C9 1.93"}, "bader_charges_e": {"Zn1": 0.78, "C9": -0.31}}, {"state": "ZnF(C₂H₅)", "formula": "ZnC₂H₅F", "bonded_neighbours_Å": {"Zn1": "F2 1.74, C3 1.90"}, "bader_charges_e": {"Zn1": 0.99, "F2": -0.72, "C3": -0.27}}]}, "run_times": ["r²SCAN+rVV10 relaxation in our DFT code, with the learned potential PET-MAD choosing the steps, 16 runs (132 to 148 atoms): 33 to 340 s each on 16 vCPUs (AMD EPYC, Intel Xeon, Intel Xeon Platinum 8375C).", "r²SCAN+rVV10 single point in our DFT code, with a search for lower electronic states, 16 runs (132 to 148 atoms): 56 to 373 s each on 16 vCPUs (AMD EPYC, Intel Xeon).", "search for low forms with the learned potential PET-MAD and D3(BJ), 5 runs (132 to 148 atoms): 922 to 4,405 s each on 16 vCPUs (AMD EPYC, Intel Xeon).", "search for low forms with the learned potential PET-MAD and D3(BJ), 3 runs (132 to 136 atoms): 1,759 to 1,982 s each on 32 vCPUs (AMD EPYC, Intel Xeon).", "rev-vdW-DF2 single point in our DFT code, with a search for lower electronic states, 5 runs (132 to 148 atoms): 44 to 183 s each on 16 vCPUs (AMD EPYC, Intel Xeon).", "RPBE single point in our DFT code, with a search for lower electronic states, 5 runs (132 to 148 atoms): 32 to 83 s each on 16 vCPUs (AMD EPYC).", "HSE06-D3(BJ) single point in our DFT code, with a search for lower electronic states, 4 runs (132 to 142 atoms): 14 to 20 s each on one H200.", "ωB97M-V single point in our DFT code, with a search for lower electronic states, 4 runs (132 to 142 atoms): 28 to 46 s each on one H200.", "HSE06-D3(BJ) single point in our DFT code, with a search for lower electronic states (148 atoms): 902 s on 16 vCPUs (AMD EPYC 9755).", "ωB97M-V single point in our DFT code, with a search for lower electronic states (148 atoms): 1,237 s on 16 vCPUs (AMD EPYC).", "search for a molecule's low forms with the learned potential OrbMol-v2, 7 runs (2 to 31 atoms): 11 to 186 s each on 8 vCPUs (AMD EPYC, Intel Xeon).", "r²SCAN+rVV10 relaxation of a molecule in our DFT code, with the learned potential OrbMol-v2 choosing the steps, 7 runs (2 to 32 atoms): 12 to 72 s each on 16 vCPUs (AMD EPYC).", "r²SCAN+rVV10 single point of a molecule in our DFT code, with a search for lower electronic states, 6 runs (2 to 16 atoms): 29 to 119 s each on 8 vCPUs (AMD EPYC, Intel Xeon).", "rev-vdW-DF2 single point of a molecule in our DFT code, with a search for lower electronic states, 6 runs (2 to 16 atoms): 18 to 37 s each on 8 vCPUs (AMD EPYC).", "RPBE single point of a molecule in our DFT code, with a search for lower electronic states, 6 runs (2 to 16 atoms): 9 to 20 s each on 8 vCPUs (AMD EPYC).", "HSE06-D3(BJ) single point of a molecule in our DFT code, with a search for lower electronic states, 3 runs (2 to 8 atoms): 19 to 24 s each on 8 vCPUs (AMD EPYC).", "ωB97M-V single point of a molecule in our DFT code, with a search for lower electronic states, 3 runs (2 to 8 atoms): 61 to 66 s each on 8 vCPUs (AMD EPYC).", "HSE06-D3(BJ) single point of a molecule in our DFT code, with a search for lower electronic states, 2 runs (16 to 32 atoms): 91 to 106 s each on 16 vCPUs (AMD EPYC, Intel Xeon).", "ωB97M-V single point of a molecule in our DFT code, with a search for lower electronic states, 2 runs (16 to 32 atoms): 146 to 331 s each on 16 vCPUs (Intel Xeon, Intel Xeon 6975P-C).", "r²SCAN+rVV10 single point of a molecule in our DFT code, with a search for lower electronic states (32 atoms): 146 s on 16 vCPUs (Intel Xeon).", "rev-vdW-DF2 single point of a molecule in our DFT code, with a search for lower electronic states (32 atoms): 36 s on 16 vCPUs (AMD EPYC).", "RPBE single point of a molecule in our DFT code, with a search for lower electronic states (32 atoms): 68 s on 16 vCPUs (Intel Xeon).", "HSE06-D3(BJ) single point of a molecule in our DFT code, with a search for lower electronic states, 2 runs (9 to 15 atoms): 10 to 13 s each on one H200.", "ωB97M-V single point of a molecule in our DFT code, with a search for lower electronic states, 2 runs (9 to 15 atoms): 15 to 20 s each on one H200."]}